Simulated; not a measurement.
{"formula": "Pt2IrSe6", "space_group": "C2/m", "property": "one free layer's structure and bands, and the energy to peel it off the crystal", "method": {"name": "r²SCAN+rVV10", "program": "dft", "known_error": "Layers with moments or a Hubbard U are all but untested against measurement, and in our tests of r²SCAN+rVV10 on others its exfoliation energies lay within the wide scatter of measurements for three crystals and 35% under the one measurement for a fourth, and of gapless layers only graphene has been compared, whose work function it put 0.3 eV too low."}, "notes": ["The layer's values leave out spin–orbit coupling.", "r²SCAN can give a metal moments that the real one lacks, so the layer's may be false, and so may the bands that it has with them.", "The shortest contact between the crystal's layers is Se–Se.", "The layer was relaxed with about 14 Å of vacuum between its images, keeping its symmetry, and wasn't tested for distortions or unstable vibrations. Its cell is converged to about 0.3% by its stress, with any steps made between relaxations in fixed cells.", "The space group and the ground state are the bulk crystal's, as are the sizes of the errors in the later notes, though their warnings about the method hold for the layer too."], "caution": "Some of these results are doubtful; see the notes after them.", "structure": {"free_layer": {"layer_group_in_its_standard_setting": "c2/m11", "cell": {"a": 3.651, "b": 9.729, "gamma": 100.81}, "columns": ["element", "x", "y", "height_Å", "moment_within_its_sphere_μB"], "atoms": [["Pt", 0.6672, 0.3344, -0.016, 0.01], ["Pt", 0.3328, 0.6656, 0.016, 0.01], ["Ir", 0.0, 0.0, 0.0, 0.29], ["Se", 0.2226, 0.4452, -1.355, 0.05], ["Se", 0.5557, 0.1113, -1.327, 0.1], ["Se", 0.8895, 0.7789, -1.319, 0.04], ["Se", 0.1105, 0.2211, 1.319, 0.04], ["Se", 0.4443, 0.8887, 1.327, 0.1], ["Se", 0.7774, 0.5548, 1.355, 0.05]], "relaxed_in": "r²SCAN+rVV10"}, "bulk_crystal": {"cell": {"a": 15.522, "b": 3.688, "c": 6.925, "beta": 98.47}, "sites": [["Pt", "4i", 0.3337, 0, 0.6656], ["Ir", "2a", 0, 0, 0], ["Se", "4i", 0.161, 0, 0.0881], ["Se", "4i", 0.1702, 0, 0.5804], ["Se", "4i", 0.4956, 0, 0.7568]], "relaxed_in": "r²SCAN+rVV10", "starting_structure": "a calculated one from the Alexandria database"}}, "values": {"exfoliation_energy_meV_per_Å2": 29.3, "exfoliation_energy_meV_per_atom": 115, "exfoliation_energy_from_a_better_stacking_meV_per_Å2": 38.8, "layer_band_gap_eV": 0.0, "layer_states_at_fermi_level_per_eV_per_atom": 0.66, "layer_work_function_eV": 5.76, "layer_magnetic_order": "ferromagnetic", "layer_net_moment_μB_per_formula_unit": 0.93, "layer_thickness_between_outermost_nuclei_Å": 2.71, "layer_strain_when_freed_percent": {"least": -1.0, "greatest": -0.6}, "layer_spacing_in_the_crystal_Å": 5.53, "shortest_contact_between_layers_Å": 3.54}, "ground_state": {"method": "r²SCAN+rVV10", "program": "dft", "energy_above_hull_meV_per_atom": 53, "magnetic_order": "none"}, "notes_on_the_results": {"notes": ["By an estimate from runs of rigid layers, the crystal would gain 9.6 meV/Å² by sliding its layers to another stacking.", "Unlike the crystal, the free layer has moments, from a start with parallel spins, which alone was tried."]}, "run_times": {"this_property": ["r²SCAN+rVV10 single point, 12 runs (9 atoms): from 15 s (90 k-points, cell with vacuum) to 43 s (1,080 k-points) on 16 vCPUs (AMD EPYC), summing to 6.6 min.", "r²SCAN+rVV10 relaxation in a fixed cell, 4 runs (9 atoms, 90 k-points, spin-polarised, cell with vacuum): from 41 s (5 steps) to 51 s (4 steps) on 16 vCPUs (AMD EPYC), summing to 3.1 min.", "r²SCAN+rVV10 single point with band energies, 3 runs (9 atoms, 90 k-points, spin-polarised, cell with vacuum): from 23 s (bands at 34 k-points) to 42 s (bands at 123 k-points) on 16 vCPUs (AMD EPYC), summing to 97 s.", "Together these used 3.0 vCPU-hours."]}}